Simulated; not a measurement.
{"formula": "TiF3", "space_group": "Cmmm", "property": "orbital make-up of the electronic states", "method": {"name": "r²SCAN+U (U = 1.4 eV on Ti), with Löwdin's projections of the states", "program": "our DFT code", "known_error": "In our tests on eleven compounds of Cr to Ni, VASP's U, which acts on other orbitals than our DFT code's, gave the d states 1 to 9 points more of the valence edge, in one made the lowest empty state another band's, and moved the d states' centre up by up to 0.4 eV and the anion's p down by up to 0.6 in the five where those were compared, while another choice of orbitals often changes a share by 10 to 60% of itself."}, "notes": ["Our DFT code projects the states on free atoms' orbitals, made orthogonal by Löwdin's method, and our own script averages over energy, so counts and shares are approximate.", "A shell's centre is the mean energy of the middle 80% of its filled states, over all its element's atoms, and its marks are the means around their 10% and 90% points. Its count includes its share of the bonds, so a formally empty shell has one too.", "What a shell has below the lowest energy that is counted, as in the 2s bands of N, O and F, is left out, so its count can be short.", "Energies are from the valence-band top, and states are counted down to −12 eV. A shell may have gaps between its marks, so its centre is a mean and needn't be a level. Weight in a distant band can pull a mark far out, and the centre too.", "The U lowers the filled states of the shell that it acts on and raises the empty ones, so these figures depend on its size.", "The shares of the highest filled and the lowest empty state are means over any states that are degenerate with them. Those within 0.3 eV can differ, since a flatter band nearby can outweigh that state.", "The rest of the states lies in shells that aren't named, such as most elements' outer s, or in no orbital, as between the atoms. Most metals' empty p shells aren't projected on, so their neighbours' counts and shares take in part of that weight.", "The remaining notes are on the crystal's structure and ground state.", "In our tests on five chlorides and bromides, the gap in r²SCAN with a U was up to 1.5 eV too narrow. We have tested no fluoride, whose gap may be several eV too narrow.", "r²SCAN+U can choose the wrong magnetic order, or give one to a crystal that really has none.", "A U can give moments to a compound with one d electron that really has none, as it does the metal SrVO₃, and VO₂, whose ions really pair.", "With a U, an order of the d orbitals can distort a crystal far more than it really does."], "caution": "The crystal's structure or ground state is in some doubt; see the notes after the results.", "values": {"filled_shells": {"Ti 3d": {"electrons_per_atom": 1.9, "centre_eV": -3.91, "lower_mark_eV": -7.7, "upper_mark_eV": -0.1}, "F 2p": {"electrons_per_atom": 5.6, "centre_eV": -6.09, "lower_mark_eV": -7.6, "upper_mark_eV": -4.9}}, "shares_within_0.3_eV_of_the_valence_band_top_percent": {"Ti 3d": 83, "F 2p": 15, "the rest": 2}, "shares_within_0.3_eV_of_the_conduction_band_bottom_percent": {"Ti 3d": 96, "F 2p": 4, "the rest": 1}, "shares_of_the_highest_filled_state_percent": {"Ti 3d": 81, "F 2p": 17, "the rest": 2}, "shares_of_the_lowest_empty_state_percent": {"Ti 3d": 98, "F 2p": 1, "the rest": 1}}, "structure": {"cell": {"a": 5.421, "b": 5.709, "c": 3.971}, "sites": [["Ti", "2a", 0, 0, 0], ["F", "2d", 0, 0, 0.5], ["F", "4e", 0.25, 0.25, 0]], "relaxed_in": "r²SCAN+U (U = 1.4 eV on Ti)", "starting_structure": "a calculated one from the Alexandria database"}, "ground_state": {"method": "r²SCAN+U", "program": "our DFT code", "energy_above_hull_meV_per_atom": 19, "magnetic_order": "antiferromagnetic"}, "notes_on_the_results": {"notes": ["The remaining notes are on the crystal's structure and ground state.", "The crystal's relaxation began in space group R-3m with 4 atoms in the primitive cell, and didn't keep that symmetry.", "The crystal lies 19 meV per atom above another structure of this formula, one from the Materials Project in space group C2/c.", "The pattern of the opposed spins is in doubt, since the order that was lowest in rougher runs seems to lack a change of structure by which the ground state gained.", "The electrons with a U may settle in several states, and this is the lowest that a search found in this cell."]}, "run_times": {"this_property": ["Our DFT code, r²SCAN+U single point with density of states (16 atoms, 80 k-points, 810-point k-mesh for the density of states, spin-polarised): 16 s on 16 vCPUs (AMD EPYC)."]}}